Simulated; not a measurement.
{"molecule": "NiF", "what": "How nickel monofluoride ionises, takes up an electron and breaks into ions, in the gas", "formula": "FNi", "about": "Each species is calculated as one molecule in vacuum, in its lowest form found. Molecules are chosen to fill series, and some have never been made.", "series": ["The ions of MF, in the gas", "The ions of NiX, in the gas", "The ions of NiFₙ, in the gas", "Ions by the loss of F from MF, in the gas", "Ions by the loss of X from NiX, in the gas", "Ions by the loss of F from NiFₙ, in the gas"], "method": {"program": "PySCF 2.15.1, with density fitting. Our own code converges most of its orbitals, by direct minimisation, moves the atoms, and does some of its sums in a faster order.", "structures": "Relaxed in ωB97X-D3(BJ) and def2-TZVP (def2-SVP on C and H past 12 atoms), with core potentials beyond Kr, and with diffuse s and p functions for an anion. Differences of its forces gave the harmonic vibrations. Hirshfeld's charges and spins rest on spherical, spin-restricted Hartree–Fock atoms in their ground configurations, with fractional fillings.", "search": "A neutral's shapes, conformers and spins were searched with the learned potential OrbMol-v2, and then with DFT. Each ion was relaxed in its likely spins, first in def2-SVP, from the neutral's structure, from forms that the potential proposed and, with up to 8 atoms, from stretched and bent ones. It's the lowest form that any start reached, even if its bonds changed. Other isomers weren't searched for, and may lie lower.", "energies": "Differences of single points on those structures, with all electrons and scalar relativity (X2C), in x2c-TZVPPall with diffuse s, p and d functions (on H, x2c-TZVPall with a diffuse s). Each electronic state is the lowest found in ωB97X-D3(BJ), and the other methods start from it. Open shells are unrestricted, and so is a singlet where that was found to lower it. The main method is ωB97M-V, whose VV10 term is added after convergence, and B2GP-PLYP is a double hybrid. Each species has the spin that is lowest in ωB97M-V, unless all three other functionals put another lower. PBE0, and r²SCAN more so, tend to spread a hole or an extra electron too widely, which makes such ions too stable. An anion counts only if it holds its electron, in ωB97M-V and at its own structure, since the energy of one that doesn't depends on the basis.", "CCSD(T)": "On BHandHLYP's determinant of the same state, in x2c-QZVPPall with diffuse s to f functions (on H, x2c-TZVPPall with diffuse s and p). The empty orbitals are cut to the natural ones with fillings over about 10⁻⁴, and MP2 adds the rest. The valence is correlated, with the outer core of groups 1 to 12 and the filled d shell of groups 13 and 14. It isn't extrapolated to a complete basis.", "shared_terms": "Every method's value includes the same spin–orbit shift, from two-component X2C with Boettger's screening, in a split-valence basis, with 30% exact and 70% non-collinear Slater exchange, whose spin part is scaled where a transition metal's spin would otherwise change. In tests that scaling itself lowered a state by up to 0.14 eV (2% of an ionisation energy), and which states had it isn't recorded. The shift can also miss much of a degenerate level's lowering, which matters most in small radicals of heavy metals. Adiabatic values and thresholds are for 0 K, with the same unscaled zero-point energies. Vertical ones have none. An affinity is positive where the anion lies below the neutral.", "neutrals_whose_search_was_refined_in_PBE0-D3(BJ)_in_dft": ["NiF"]}, "checks_against_measurements": ["On 24 measured vertical ionisation energies of transition metals' compounds (d⁰ and d¹⁰ halides and oxides, metallocenes and two carbonyls), ωB97M-V is off by a mean of 0.22 eV (2.3%), which passes the limit of 5% that was set beforehand, as do its trends. It had no case like this one, so this counts as unchecked.", "On 23 measured adiabatic ionisation energies of transition metals' compounds (small oxides, carbonyls, Cp compounds and three monofluorides), ωB97M-V is off by a mean of 0.22 eV (2.9%), which passes the limit of 5% that was set beforehand, as do its trends. It had no case like this one, so this counts as unchecked.", "On 36 measured adiabatic electron affinities of transition metals' compounds (mostly oxides and carbonyls, with only two halides), ωB97M-V is off by a mean of 0.20 eV (9.8%), which passes the limit of 12% that was set beforehand, as do its trends. It had no case like this one, so this counts as unchecked.", "On 14 measured vertical detachment energies (two thirds of them of metal halides' closed-shell anions), ωB97M-V is off by a mean of 0.13 eV (2.7%), but that is too few to judge. It gave no value for 1 more. Its mean signed error is -2.0%, and its largest is 0.22 eV. Its differences between related molecules are 17% off, and 5 of the 5 that are clearly not zero have the right sign. The other methods' mean errors are PBE0-D3(BJ) 11.1% on 14, r²SCAN-D4 15.0% on 14, B2GP-PLYP-D3(BJ) 5.4% on 14, CCSD(T) 1.2% on 14.", "On 16 measured thresholds of dissociative ionisation (of halomethanes, three hydrides and three carbonyls), ωB97M-V is off by a mean of 0.25 eV (2.1%), which passes the limit of 3% that was set beforehand, as do its trends. It had no case like this one, so this counts as unchecked.", "Vertical affinities and the other thresholds have no check of their own."], "check_of_the_search": "120 of these molecules, of up to 25 atoms, were drawn at random and calculated again from other starts, with twice the search. Of 63 main-group ones, 59 kept their ionisation energies and adiabatic affinity within 0.05 eV (about 0.5% of an ionisation energy), and in 1 a value changed by over 0.2 eV or only one search found the ion. Of 57 with a transition metal, 54 kept their ionisation energies and adiabatic affinity within 0.05 eV (about 0.5% of an ionisation energy), and in none a value changed by over 0.2 eV or only one search found the ion.", "check_in_a_second_code": "Psi4 1.11 repeated ωB97M-V's single points for 56 small molecules drawn at random, from its own first guess and with no search for the electronic state. Of 99 adiabatic ionisation energies and affinities, 88 agree within 0.02 eV (about 0.2% of an ionisation energy, or 1% of an affinity), and 9 differ by over 0.1 eV. In 8 of those Psi4's total energies are the higher, as they would be if it stopped in a higher state. The median difference is 0.3 meV. ", "doubts": ["Some of these results are doubtful; see the notes after them."], "ionisation": {"vertical_ionisation_energy": {"eV": {"ωB97M-V": 9.35, "PBE0-D3(BJ)": 9.24, "r²SCAN-D4": 9.27, "B2GP-PLYP-D3(BJ)": 9.74, "CCSD(T)": 9.4}, "agreement": "They agree on its sign, and span 0.50 eV (5% of ωB97M-V's).", "of_which_eV": {"spin–orbit": 0.02}}, "adiabatic_ionisation_energy": {"eV": {"ωB97M-V": 9.22, "PBE0-D3(BJ)": 9.1, "r²SCAN-D4": 9.16, "B2GP-PLYP-D3(BJ)": 9.61, "CCSD(T)": 9.23}, "agreement": "They agree on its sign, and span 0.51 eV (6% of ωB97M-V's).", "of_which_eV": {"zero-point": 0.01, "spin–orbit": 0.02}}, "the_ion's_relaxation_from_the_neutral's_structure_in_ωB97M-V_eV": -0.14, "the_orbital_that_is_emptied_in_ωB97M-V": {"percent_on": {"Ni 3d": 83, "F 2p": 15}, "rms_radius_Å": 1.0, "without_that_electron_it_is_a": "triplet"}}, "attachment": {"vertical_electron_affinity": {"eV": {"ωB97M-V": 1.27, "PBE0-D3(BJ)": 1.47, "r²SCAN-D4": 1.62, "B2GP-PLYP-D3(BJ)": 0.75, "CCSD(T)": 1.34}, "agreement": "They agree on its sign, and span 0.87 eV (69% of ωB97M-V's).", "of_which_eV": {"spin–orbit": -0.01}}, "adiabatic_electron_affinity": {"eV": {"ωB97M-V": 1.43, "PBE0-D3(BJ)": 1.52, "r²SCAN-D4": 1.64, "B2GP-PLYP-D3(BJ)": 0.96, "CCSD(T)": 1.41}, "agreement": "They agree on its sign, and span 0.68 eV (48% of ωB97M-V's).", "of_which_eV": {"zero-point": 0.01, "spin–orbit": -0.02}}, "anion's_vertical_detachment_energy": {"eV": {"ωB97M-V": 1.5, "PBE0-D3(BJ)": 1.6, "r²SCAN-D4": 1.75, "B2GP-PLYP-D3(BJ)": 1.03, "CCSD(T)": 1.5}, "agreement": "They agree on its sign, and span 0.72 eV (48% of ωB97M-V's).", "of_which_eV": {"spin–orbit": -0.01}}, "the_ion's_relaxation_from_the_neutral's_structure_in_ωB97M-V_eV": -0.16, "the_extra_electron's_orbital_in_the_relaxed_anion_in_ωB97M-V": {"percent_on": {"Ni 4s": 72, "F 2p": 6, "beyond the free atoms' filled and partly filled shells": 16}, "rms_radius_Å": 2.0, "without_that_electron_it_is_a": "doublet"}}, "breaking": {"a_threshold_is": "The least energy that an electron has to bring, for two parts at rest in their lowest forms. An ion can appear later than that, since no barrier or rate of breaking is calculated, and attachment happens only at the molecule's resonances, which aren't calculated either. A negative threshold means that the step gives out energy. To break a bond into neutrals or an ion pair, an electron usually has to excite the molecule first, which can take several eV more than the energy given. Only the breaks that are listed were calculated, and another, such as one within a ligand or the loss of H2 or HX, may need less.", "breaks": [{"parts": [{"species": "Ni", "name": "nickel atom", "spins": {"Ni": "triplet", "Ni⁺": "doublet", "Ni⁻": "doublet"}, "in_ωB97M-V_eV": {"adiabatic ionisation energy": 7.5, "adiabatic electron affinity": 1.06}}, {"species": "F", "name": "fluorine atom", "spins": {"F": "doublet", "F⁺": "triplet", "F⁻": "singlet"}, "in_ωB97M-V_eV": {"adiabatic ionisation energy": 17.43, "adiabatic electron affinity": 3.34}}], "thresholds": [{"bond dissociation energy at 0 K": "NiF → Ni + F", "eV": {"ωB97M-V": 4.49, "PBE0-D3(BJ)": 4.15, "r²SCAN-D4": 4.38, "B2GP-PLYP-D3(BJ)": 4.33, "CCSD(T)": 4.48}, "agreement": "They agree on its sign, and span 0.34 eV (8% of ωB97M-V's).", "of_which_eV": {"zero-point": -0.04, "spin–orbit": 0.02}}, {"dissociative ionisation": "e⁻ + NiF → Ni⁺ + F + 2 e⁻", "eV": {"ωB97M-V": 11.99, "PBE0-D3(BJ)": 11.97, "r²SCAN-D4": 12.66, "B2GP-PLYP-D3(BJ)": 11.98, "CCSD(T)": 12.07}, "agreement": "They agree on its sign, and span 0.69 eV (6% of ωB97M-V's).", "of_which_eV": {"zero-point": -0.04, "spin–orbit": 0.0}, "dissociation_energy_of_NiF⁺_into_these_in_ωB97M-V_eV": 2.77}, {"dissociative ionisation": "e⁻ + NiF → Ni + F⁺ + 2 e⁻", "eV": {"ωB97M-V": 21.92, "PBE0-D3(BJ)": 21.58, "r²SCAN-D4": 21.91, "B2GP-PLYP-D3(BJ)": 21.7, "CCSD(T)": 21.8}, "agreement": "They agree on its sign, and span 0.34 eV (2% of ωB97M-V's).", "of_which_eV": {"zero-point": -0.04, "spin–orbit": 0.02}, "dissociation_energy_of_NiF⁺_into_these_in_ωB97M-V_eV": 12.69}, {"dissociative attachment": "e⁻ + NiF → Ni⁻ + F", "eV": {"ωB97M-V": 3.43, "PBE0-D3(BJ)": 3.14, "r²SCAN-D4": 3.41, "B2GP-PLYP-D3(BJ)": 3.33, "CCSD(T)": 3.3}, "agreement": "They agree on its sign, and span 0.29 eV (8% of ωB97M-V's).", "of_which_eV": {"zero-point": -0.04, "spin–orbit": 0.01}, "dissociation_energy_of_NiF⁻_into_these_in_ωB97M-V_eV": 4.86}, {"dissociative attachment": "e⁻ + NiF → Ni + F⁻", "eV": {"ωB97M-V": 1.15, "PBE0-D3(BJ)": 0.93, "r²SCAN-D4": 1.1, "B2GP-PLYP-D3(BJ)": 0.97, "CCSD(T)": 1.13}, "agreement": "They agree on its sign, and span 0.22 eV (19% of ωB97M-V's).", "of_which_eV": {"zero-point": -0.04, "spin–orbit": 0.02}, "dissociation_energy_of_NiF⁻_into_these_in_ωB97M-V_eV": 2.58}, {"ion pair": "e⁻ + NiF → Ni⁺ + F⁻ + e⁻", "eV": {"ωB97M-V": 8.65, "PBE0-D3(BJ)": 8.75, "r²SCAN-D4": 9.38, "B2GP-PLYP-D3(BJ)": 8.62, "CCSD(T)": 8.73}, "agreement": "They agree on its sign, and span 0.76 eV (9% of ωB97M-V's).", "of_which_eV": {"zero-point": -0.04, "spin–orbit": 0.0}}]}], "notes": ["In ωB97M-V the lowest dissociative ionisation here is e⁻ + NiF → Ni⁺ + F + 2 e⁻, at 11.99 eV. It's the lowest in the other methods too.", "In ωB97M-V the lowest dissociative attachment here is e⁻ + NiF → Ni + F⁻, at 1.15 eV. It's the lowest in the other methods too."]}, "structures": [{"species": "NiF", "spin": "doublet", "⟨S²⟩_in_ωB97M-V": 0.75, "in_ωB97X-D3(BJ)": {"parts": [{"part": "Ni", "count": 1, "Hirshfeld_charge_e": 0.4, "Hirshfeld_spin": 0.99}, {"part": "F", "count": 1, "distances_Å": {"Ni–F": 1.778}, "Hirshfeld_charge_e": -0.4, "Hirshfeld_spin": 0.01}], "zero_point_energy_eV": 0.037, "harmonic_wavenumbers_cm⁻¹": "599", "atoms_Å": "Ni 0.000 0.000 0.000; F 0.349 0.712 1.592"}}, {"species": "NiF⁺", "spin": "triplet", "⟨S²⟩_in_ωB97M-V": 2.0, "spins_relaxed": ["singlet", "triplet"], "electronic_energies_of_other_low_spins_over_this_one_eV": {"singlet": {"ωB97M-V": 0.58, "PBE0-D3(BJ)": 0.55, "r²SCAN-D4": 0.55, "B2GP-PLYP-D3(BJ)": 0.64, "note": "This is a mixture of spins (⟨S²⟩ is 0.98 in ωB97M-V), so the pure singlet's gap may differ much. It's probably about twice as large."}}, "starts_relaxed": {"by DFT": 8}, "in_ωB97X-D3(BJ)": {"parts": [{"part": "Ni", "count": 1, "Hirshfeld_charge_e": 1.14, "Hirshfeld_spin": 1.7}, {"part": "F", "count": 1, "distances_Å": {"Ni–F": 1.678}, "Hirshfeld_charge_e": -0.14, "Hirshfeld_spin": 0.3}], "zero_point_energy_eV": 0.048, "harmonic_wavenumbers_cm⁻¹": "766", "atoms_Å": "Ni 0.000 0.000 0.000; F 0.317 0.699 1.491"}}, {"species": "NiF⁻", "spin": "triplet", "⟨S²⟩_in_ωB97M-V": 2.02, "spins_relaxed": ["singlet", "triplet"], "electronic_energies_of_other_low_spins_over_this_one_eV": {"singlet": {"ωB97M-V": 0.3, "PBE0-D3(BJ)": 0.27, "r²SCAN-D4": 0.35, "B2GP-PLYP-D3(BJ)": -0.2, "note": "This is a mixture of spins (⟨S²⟩ is 0.90 in ωB97M-V), so the pure singlet's gap may differ much. It's probably about twice as large."}}, "starts_relaxed": {"by DFT": 8}, "in_ωB97X-D3(BJ)": {"parts": [{"part": "Ni", "count": 1, "Hirshfeld_charge_e": -0.53, "Hirshfeld_spin": 1.92}, {"part": "F", "count": 1, "distances_Å": {"Ni–F": 1.852}, "Hirshfeld_charge_e": -0.47, "Hirshfeld_spin": 0.08}], "zero_point_energy_eV": 0.029, "harmonic_wavenumbers_cm⁻¹": "465", "atoms_Å": "Ni 0.000 0.000 0.000; F 0.359 0.752 1.654"}}], "notes_on_the_results": {"doubts": ["In r²SCAN-D4, NiF slid away from the electronic state that it started in.", "The methods disagree on the spin of NiF⁻: the singlet is lower in B2GP-PLYP-D3(BJ), by up to 0.20 eV. The relaxed NiF⁻ is taken as the triplet in every method.", "In ωB97M-V and CCSD(T), NiF⁻ slid away from the electronic state that it started in.", "In r²SCAN-D4, Ni slid away from the electronic state that it started in.", "In r²SCAN-D4, NiF⁻ at the neutral's structure slid away from the electronic state that it started in.", "The lowest state of NiF⁻ at the neutral's structure differs from the neutral's by more than one electron's orbital, so a spectrum's first strong band may be another's.", "In r²SCAN-D4, NiF at the anion's structure slid away from the electronic state that it started in.", "The lowest state of NiF at the anion's structure differs from the anion's by more than one electron's orbital, so a spectrum's first strong band may be another's."]}, "run_times": ["ωB97X-D3(BJ) relaxations of a neutral species, with its vibrations, and its single points in four functionals and with spin–orbit coupling, and its ions at that structure, its Hartree–Fock orbitals and its dipole in small fields, in PySCF, 3 runs (1 to 2 atoms): 14 to 237 s each on 4 vCPUs (AMD EPYC, Intel Xeon).", "CCSD(T) in a quadruple-zeta basis, in PySCF, 3 runs (2 atoms): 54 to 238 s each on 8 vCPUs (AMD EPYC, Intel Xeon).", "ωB97X-D3(BJ) relaxations of a cation, with its vibrations, and its single points in four functionals and with spin–orbit coupling, in PySCF, 3 runs (1 to 2 atoms): 10 to 255 s each on 4 vCPUs (AMD EPYC, Intel Xeon).", "ωB97X-D3(BJ) relaxations of an anion, with its vibrations, and its single points in four functionals and with spin–orbit coupling, in PySCF, 3 runs (1 to 2 atoms): 13 to 300 s each on 4 vCPUs (AMD EPYC).", "CCSD(T) in a quadruple-zeta basis, in PySCF, 6 runs (1 atoms): 7 to 70 s each on 4 vCPUs (AMD EPYC)."]}